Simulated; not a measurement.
{"property": "capture of carriers at a defect's level", "host": "monoclinic HfO₂", "formula": "HfO2", "space_group": "P2_1/c", "defect": "Sn on a site of Hf next to an interstitial O", "symbol": "Sn_Hf–O_i", "level": "(-1/-2)", "series": ["Capture at the levels of Sn_Hf–O_i in monoclinic HfO₂", "Capture at the (-1/-2) level of Sn_Hf in monoclinic HfO₂, alone and with a neighbouring defect", "Capture at the (-1/-2) level of O_i in monoclinic HfO₂, alone and with a neighbouring defect"], "method": "Every value is calculated by DFT, and not measured, in our plane-wave PAW DFT code. Each is under its method's name: the screened hybrid HSE06; DD-r²SCAN, which is r²SCAN with a share of 1/ε∞ = 0.22 of unscreened exact exchange; the middle-range hybrid HISS; or plain r²SCAN, whose gap is too narrow. The cell has 144 sites, on r²SCAN's lattice, with one mean-value k-point and smooth cutoffs centred on 510 eV (HSE06 and HISS) and 540 eV (DD-r²SCAN and r²SCAN). Each charge's start came from a search of many sites, shapes and spins in r²SCAN and HSE06, on an earlier build. HSE06 relaxed those starts. To find two states that a downhill path joins, one charge's structure is then given the other charge and relaxed. Each method relaxed both states at those spins, and followed each along the line through the minima, with closed shells kept unpolarised. Lower electronic states were searched for at both minima's structures, and not at the other points. The points take a looser SCF tolerance than the default, which moved a test's energy by under 0.2 meV. Where the carrier leaves its orbital on the defect, the difference of the two curves is extended as a straight line. Levels have Kumagai and Oba's correction (Phys. Rev. B 89, 195205), and count from that method's own band edges. The ions beyond the cell are added, as a second vibration that a point charge displaces, to the relaxation energies, Huang–Rhys factors, light, barriers and cross-sections. Cross-sections follow Alkauskas, Yan and Van de Walle (Phys. Rev. B 90, 075202), on each method's anharmonic curves. All take HSE06's electron–phonon coupling with the bands within 26 meV of the edge, uncorrected for the cell's charge, and a point charge's Sommerfeld factor at HSE06's harmonic mean mass. That analysis is by our own code. There is no spin–orbit coupling, dispersion term, vibrational entropy or narrowing of the gap by vibrations.", "lab_check": {"result": "This kind missed most of the marks that were set before it was compared with measurements. Only its levels passed. The figures are HSE06's, mostly for Si, Ge and GaN, and no gate oxide or silicon nitride was checked.", "levels": "Passed in HSE06 and DD-r²SCAN, and missed in the other two. 55 of 57 were found, and missed by 0.13 eV on average (10% of the gap), and by up to 0.67. DD-r²SCAN's missed by 0.13, HISS's by 0.18 and r²SCAN's by 0.28. Differences within a host missed by 0.14 eV, which is 90% of their mean size, though those over 0.2 eV had the right sign in 93% of pairs. The only three in oxides (Ga₂O₃ and ZnO) were all about 0.4 eV too shallow (34 to 71% of their depth). HSE06's gaps of GaN and AlN are 8% too narrow, and the other hybrids' 5 to 16% too wide. Oxides' gaps may be further off.", "relaxation_energies": "Missed. 20 were too large by 0.17 eV on average (53% of the measured mean), as an offset and not a factor, and the other hybrids' were larger still. In GaN about 0.07 eV of that comes from how the measured ones are defined. Changes within a host were good to 28%, and those over 0.1 eV had the right sign in 96% of pairs. Ten phonon energies were 37% too low, largely as they leave out the ions beyond the cell.", "light": "Missed. All 16 energies were too low, by 0.45 eV on average (17%; DD-r²SCAN's missed by 12% and HISS's by 11%) and by up to 1.3 in ZnO, though changes over 0.2 eV within a host all had the right sign. Ten widths in GaN were within 11% on average, but their order was unreliable.", "cross_sections": "Missed badly. 30 of 44 got a value. The 16 that release under three times their relaxation energy were off by a median factor of 10, and by up to 10⁵. The other 14 were off by a median factor of about 6,000, and by up to 10¹⁰ or more, nearly all too low, as were all 7 at attractive centres.", "barriers": "Missed. The cross-sections' own had a value for only 11, which missed by 0.02 eV on average, or as much as their size. Of the 16 classical barriers on the curves, 8 were under 0.1 eV, and the rest were 0.12 to 2.3 eV. So a high barrier or a small cross-section here doesn't show that the real capture is slow."}, "known_error": "A random sample, of 69 levels of 25 defects, was repeated in HSE06 in a cell about twice as large, at one k-point. In gaps over 2 eV the levels moved by 0.3% of the gap on average, the relaxation energies by 1.5% of their mean and the barriers by 5% of theirs. In narrower gaps those were 1.3%, 7% and 27%, the last mostly in a few cases. Cross-sections typically moved under twofold, but at worst by over 10⁵ (in Ge). By the later, fuller set of those repeats, about one in nine distances between the minima, and one in seven Huang–Rhys factors, moved by 10% or more. Searching 26 crossings in all coordinates changed their barriers by about 20% of their mean, and lowered 5 by over 0.1 eV. In a small cell, VASP's HSE06 repeated 172 sums of the two relaxation energies to 0.3% of their mean in the wider gaps, and to 0.5% in the narrower. In one more it ended in another electronic state, and was 55% higher. A barrier that rests on an extended curve is rough. Searching 61 defects again, with three times the random moves, found a lower state at 7 of their 183 stable charges (4%).", "definitions": "Q is the mass-weighted distance along the straight line from the higher charge's minimum (x = 0) to the lower's (x = 1). A charge's relaxation energy is its energy at the other's structure above its own minimum. Its phonon energy is from the cell's curvature along Q about that minimum, and its Huang–Rhys factor counts the phonons in its relaxation. A barrier on the curves is the least classical energy at which the two states meet, with the carrier at its band's edge. Tunnelling or a crossing off the line can make a real activation energy far lower, and a repulsive centre's field adds to it. Marcus's is (released − λ)²/4λ, for the mean relaxation energy λ, where the two are within twofold. A capture is inverted if it releases more than the final charge's relaxation energy. Light's energies are vertical ones, between the level and that band's edge. They're given where they lie in the gap and both charges keep the carrier on the defect, and don't show that it glows. A width is at half height, for a Gaussian. It takes one vibration along the line for all those in the cell, and so is narrower than they would give wherever soft and stiff ones both take part. A cross-section is for direct capture by many phonons alone, into one final structure, and is the coefficient over √(3kT/m), with the density-of-states mass. It leaves out capture through excited or hydrogen-like states, other vibrations, Auger capture and light, so a real one can be far larger. The carrier is taken to be in its band, though many oxides trap holes by themselves. A host's atom between the sites, with an empty site beside it, has sometimes just swung aside by about 1 Å, with its bonds whole. A small v is a vacancy.", "notes_with_values_in_HSE06_unless_they_name_another_method": ["In this host HSE06 traps a hole with no defect, about 0.11 eV from its band's edge. So a defect binds one only by as much as its level is deeper than that.", "Some of these results are doubtful; see the notes after them."], "band_gap_eV": {"HSE06": 5.72, "DD-r²SCAN": 6.58, "HISS": 6.58, "r²SCAN": 4.59}, "level_above_valence_band_eV": {"HSE06": 2.05, "DD-r²SCAN": 2.52, "HISS": 2.57, "r²SCAN": 1.33}, "distance_between_the_minima_u½Å": {"HSE06": 4.43, "DD-r²SCAN": 4.44, "HISS": 4.43, "r²SCAN": 4.32}, "longest_move_of_an_atom_Å": {"HSE06": 0.37, "DD-r²SCAN": 0.35, "HISS": 0.34, "r²SCAN": 0.37}, "part_of_each_relaxation_energy_from_ions_beyond_the_cell_eV": 0.28, "states": [{"charge": -1, "net_spin_μB": 1, "structure_in_HSE06": "One Sn lies on a 7-fold site of Hf, with 7 O at 2.03 to 2.28 Å. One O lies between the sites, with 5 O at 2.04 to 2.63 Å and 3 Hf at 2.11 to 2.34 Å. Those two atoms are 3.62 Å apart.", "relaxation_is_a_rough_one_from_an_extended_curve_in": "r²SCAN", "relaxation_energy_eV": {"HSE06": 1.52, "DD-r²SCAN": 1.61, "HISS": 1.72, "r²SCAN": 1.3}, "phonon_energy_meV": {"HSE06": 24, "DD-r²SCAN": 25, "HISS": 26, "r²SCAN": 23}, "Huang_Rhys_factor": {"HSE06": 54.0, "DD-r²SCAN": 57.0, "HISS": 59.0, "r²SCAN": 48.0}}, {"charge": -2, "net_spin_μB": 0, "structure_in_HSE06": "One Sn lies on a 7-fold site of Hf, with 7 O at 2.02 to 2.32 Å. One O lies between the sites, with 3 Hf at 2.06 to 2.18 Å and 5 O at 2.35 to 2.60 Å. Those two atoms are 3.27 Å apart. Of the host's other atoms, these have drawn together: Hf–O from 3.73 to 2.68 Å.", "relaxation_energy_eV": {"HSE06": 1.94, "DD-r²SCAN": 1.98, "HISS": 2.05, "r²SCAN": 1.75}, "phonon_energy_meV": {"HSE06": 27, "DD-r²SCAN": 27, "HISS": 28, "r²SCAN": 26}, "Huang_Rhys_factor": {"HSE06": 65.0, "DD-r²SCAN": 65.0, "HISS": 67.0, "r²SCAN": 59.0}}], "electron_capture": {"reaction": "Sn_Hf–O_i(-1) + e⁻ → Sn_Hf–O_i(-2)", "centre": "repulsive", "energy_released_eV": {"HSE06": 3.67, "DD-r²SCAN": 4.06, "HISS": 4.0, "r²SCAN": 3.26}, "barrier_rests_on_an_extended_curve_in": "r²SCAN", "Marcus's_barrier_eV": {"HSE06": 0.55, "DD-r²SCAN": 0.71, "HISS": 0.59, "r²SCAN": 0.49}, "emitted_light_eV": {"HSE06": 1.73, "DD-r²SCAN": 2.08, "HISS": 1.95, "r²SCAN": 1.5}, "its_width_at_0_K_eV": {"HSE06": 0.62, "DD-r²SCAN": 0.63, "HISS": 0.64, "r²SCAN": 0.6}, "absorbed_light_that_frees_the_carrier_eV": {"HSE06": 5.19, "DD-r²SCAN": 5.67, "HISS": 5.72}, "direct_multiphonon_cross_section_at_300_K_cm²": {"HSE06": 3.4e-22, "DD-r²SCAN": 6.4e-24, "HISS": 4.7e-23, "r²SCAN": 2e-21}, "its_range_among_the_hybrids_in_decades": 1.7, "in_HSE06": {"coupling_eV_per_u½Å": 0.0045, "coupling_taken_at": "Sn_Hf–O_i(-2)", "Sommerfeld_factor_at_300_K": 0.009, "coefficient_at_300_K_cm³_per_s": 3.2e-15, "cross_section_cm²": {"150 K": 2.3e-24, "450 K": 7e-21}, "its_activation_energy_near_300_K_eV": 0.2}}, "hole_capture": {"reaction": "Sn_Hf–O_i(-2) + h⁺ → Sn_Hf–O_i(-1)", "centre": "attractive", "energy_released_eV": {"HSE06": 2.05, "DD-r²SCAN": 2.52, "HISS": 2.57, "r²SCAN": 1.33}, "barrier_rests_on_an_extended_curve_in": "HSE06, DD-r²SCAN, HISS and r²SCAN", "barrier_on_the_curves_eV": {"HSE06": 0.08, "r²SCAN": 0.0}, "Marcus's_barrier_eV": {"HSE06": 0.01, "DD-r²SCAN": 0.07, "HISS": 0.06, "r²SCAN": 0.01}, "emitted_light_eV": {"HSE06": 0.53, "DD-r²SCAN": 0.91, "HISS": 0.85}, "its_width_at_0_K_eV": {"DD-r²SCAN": 0.51, "HISS": 0.54}, "absorbed_light_that_frees_the_carrier_eV": {"HSE06": 3.98, "DD-r²SCAN": 4.5, "HISS": 4.62, "r²SCAN": 3.08}, "doubts_on_the_cross_section": "An attractive centre often captures much faster through its hydrogen-like states. A value over 1.4e-14 cm² passes what s-wave scattering allows at 300 K, so it only shows that the capture is very fast.", "direct_multiphonon_cross_section_at_300_K_cm²": {"HSE06": 8.5e-15, "DD-r²SCAN": 4.8e-16, "HISS": 1.3e-15, "r²SCAN": 5.7e-14}, "its_range_among_the_hybrids_in_decades": 1.2, "in_HSE06": {"coupling_eV_per_u½Å": 0.0052, "coupling_taken_at": "Sn_Hf–O_i(-1)", "Sommerfeld_factor_at_300_K": 30.0, "coefficient_at_300_K_cm³_per_s": 5.6e-08, "cross_section_cm²": {"150 K": 1e-14, "450 K": 8.3e-15}, "its_activation_energy_near_300_K_eV": 0.0}}, "agreement_between_methods": {"the_level_lies": {"in the gap's lower half": "HSE06, DD-r²SCAN, HISS and r²SCAN"}, "the_lower_barrier_on_the_curves_is": {"the hole's": "HSE06, DD-r²SCAN, HISS and r²SCAN"}, "the_electron's_capture_is": {"inverted": "HSE06, DD-r²SCAN, HISS and r²SCAN"}, "the_hole's_capture_is": {"inverted": "HSE06, DD-r²SCAN, HISS and r²SCAN"}, "range_of_λ_among_the_hybrids_as_percent_of_its_mean": 9}, "atoms_in_HSE06": {"orbital_that_takes_the_carrier": "By Löwdin's projections at x = 0.5 and one k-point, which can make like atoms differ, it has 51% on O1 (mostly p) and 31% on O3 (mostly p), and 1% on the half of the atoms that is furthest from the defect.", "bonds_and_near_distances_that_change_most_Å_from_-1_to_-2": ["O1–O3 2.04 → 2.39", "Hf4–O5 3.021 → 2.684", "Hf3–O1 2.336 → 2.060", "Hf3–O14 2.268 → 2.512", "O13–Hf1 2.277 → 2.423", "Hf3–O12 2.320 → 2.416", "Hf3–O11 2.354 → 2.442"], "columns": "atom | place at x = 0, in Å from the defect's middle | move to x = 1, in Å | moments at x = 0 and 1, in μB | Bader charges likewise", "nearest_atoms": ["Sn1 | -0.21 -0.10 -1.79 | 0.00 0.03 -0.01 | 0.00 0.00 | 2.62 2.60", "O1 | 0.21 0.10 1.79 | -0.12 -0.11 -0.34 | 0.56 0.00 | -0.98 -1.34", "O2 | 1.43 -1.23 -1.40 | -0.03 0.02 0.05 | 0.00 0.00 | -1.34 -1.34", "O3 | -0.07 1.68 3.06 | 0.00 0.04 0.04 | 0.36 0.00 | -1.14 -1.35", "O4 | 1.02 1.25 -2.71 | 0.03 -0.09 -0.09 | 0.00 0.00 | -1.33 -1.33", "O5 | 0.75 0.96 -0.30 | 0.10 0.23 -0.13 | 0.01 0.00 | -1.33 -1.34", "O6 | -0.89 -1.55 -3.14 | 0.00 0.01 0.00 | 0.00 0.00 | -1.38 -1.38", "Hf1 | -1.04 -0.17 3.47 | 0.08 0.06 -0.10 | 0.00 0.00 | 2.77 2.76", "O7 | -1.77 0.92 -0.77 | 0.03 -0.01 -0.02 | 0.00 0.00 | -1.39 -1.39", "Hf2 | -0.59 1.95 0.93 | 0.06 -0.02 0.01 | 0.00 0.00 | 2.77 2.74", "O8 | -1.39 0.95 -3.41 | 0.00 0.01 -0.01 | 0.00 0.00 | -1.40 -1.40", "O9 | -1.29 -1.66 -0.52 | -0.01 -0.03 -0.01 | 0.00 0.00 | -1.40 -1.39", "Hf3 | 2.06 -0.45 0.48 | -0.17 0.05 0.06 | 0.01 0.00 | 2.79 2.76", "O10 | 1.09 -2.14 1.13 | 0.08 -0.12 -0.02 | 0.04 0.00 | -1.34 -1.35", "O11 | 3.33 -1.58 2.12 | 0.02 0.00 0.00 | 0.00 0.00 | -1.41 -1.41", "Hf4 | 2.61 2.42 -2.18 | -0.06 -0.05 0.04 | 0.00 0.00 | 2.78 2.78", "O12 | 3.37 1.00 -0.77 | 0.02 -0.01 0.02 | 0.00 0.00 | -1.40 -1.40", "O13 | -2.20 -1.69 4.70 | 0.00 -0.01 0.00 | 0.00 0.00 | -1.41 -1.41", "O14 | 3.73 -1.64 -0.49 | 0.04 -0.04 -0.04 | 0.00 0.00 | -1.41 -1.41"]}, "curves_in_HSE06": {"columns": "x | Q in u½Å | the cell's energy in eV above its own minimum, of Sn_Hf–O_i(-1) | of Sn_Hf–O_i(-2). Brackets mark a point that the curve leaves out, as one charge's electrons are changing their state there or before it, and a dash one that wasn't obtained.", "points": ["-1.25 | -5.52 | 2.618 | (7.214)", "-0.94 | -4.17 | 1.421 | (5.929)", "-0.64 | -2.82 | 0.618 | 4.370", "-0.32 | -1.43 | 0.152 | 2.878", "0.00 | 0.00 | 0.000 | 1.652", "0.25 | 1.11 | 0.085 | 0.934", "0.50 | 2.22 | 0.332 | 0.419", "0.75 | 3.32 | 0.728 | 0.106", "1.00 | 4.43 | 1.238 | 0.000", "1.29 | 5.71 | (1.651) | 0.145", "1.58 | 7.02 | – | 0.607", "1.88 | 8.34 | – | 1.407", "2.19 | 9.71 | – | 2.605"]}, "host_crystal": {"primitive_cell_Å": ["5.1136 0.0000 -0.0068", "0.0000 5.1816 0.0000", "-0.8647 0.0000 5.2237"], "supercell_matrix": [[-1, 2, -1], [1, 2, 1], [2, -1, -1]], "nearest_image_Å": 12.4, "means_over_directions_in_r²SCAN": {"optical_permittivity": 4.55, "static_permittivity": 17.6, "mean_longitudinal_optical_phonon_meV": 83}, "masses_of_one_band_and_valley_in_HSE06": {"electron": {"density_of_states": 1.6, "harmonic_mean": 1.3}, "hole": {"density_of_states": 3.1, "harmonic_mean": 2.7}}}, "notes_on_the_results": {"notes_with_values_in_HSE06_unless_they_name_another_method": ["Sn_Hf–O_i(-1) is never the lowest charge (a negative U), by at least 0.41 eV: 0 and -2 are equal at 2.46 eV from the valence band's edge."]}, "run_times": ["HSE06 relaxation and search for lower electronic states in our DFT code, 3 runs (145 atoms): 31 to 46 s each on one H100.", "HSE06 in our DFT code: both charges' relaxations, the points of both curves, and the searches for lower electronic states (145 atoms): 250 s on one H100.", "HSE06 relaxation of the perfect supercell, and band edges in the primitive cell, in our DFT code (144 atoms): 19 s on one H200.", "HSE06 electron–phonon couplings with the band edges in our DFT code (145 atoms): 158 s on one H100.", "DD-r²SCAN in our DFT code: both charges' relaxations, the points of both curves, and the searches for lower electronic states (145 atoms): 294 s on one H100.", "DD-r²SCAN relaxation of the perfect supercell, and band edges in the primitive cell, in our DFT code (144 atoms): 17 s on one H200.", "HISS in our DFT code: both charges' relaxations, the points of both curves, and the searches for lower electronic states (145 atoms): 280 s on one H100.", "HISS relaxation of the perfect supercell, and band edges in the primitive cell, in our DFT code (144 atoms): 49 s on one H200.", "r²SCAN in our DFT code: both charges' relaxations, the points of both curves, and the searches for lower electronic states (145 atoms): 1,139 s on 32 vCPUs (AMD EPYC 9755).", "r²SCAN relaxation of the perfect supercell, and band edges in the primitive cell, in our DFT code (144 atoms): 20 s on 32 vCPUs (AMD EPYC)."]}